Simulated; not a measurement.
{"formula": "Ba2Ca6Rh", "space_group": "Fm-3m", "property": "orbital make-up of the electronic states", "method": {"name": "r²SCAN, with Löwdin's projections of the states", "program": "our DFT code", "known_error": "In our tests on 61 crystals, our DFT code and VASP agreed within 0.05 eV on a centre and 1 point on a share nine times in ten, but another choice of orbitals often changes a share by 10 to 60% of itself, and typically moves a centre by 0.1 eV, or by 0.3 for an early metal's d and 0.7 for a metal's p."}, "notes": ["Our DFT code projects the states on free atoms' orbitals, made orthogonal by Löwdin's method, and our own script averages over energy, so counts and shares are approximate.", "A shell's centre is the mean energy of the middle 80% of its filled states, over all its element's atoms, and its marks are the means around their 10% and 90% points. Its count includes its share of the bonds, so a formally empty shell has one too.", "Energies are from the Fermi level, and states are counted down to −12 eV, or −17 for Ba 5p. A shell may have gaps between its marks, so its centre is a mean and needn't be a level. Weight in a distant band can pull a mark far out, and the centre too.", "Densities of states are of both spins, and are converged to about 5%, except beside narrow peaks and in dips. Those at the Fermi level are averaged over about 0.1 eV, so beside a steep edge they take in its tail.", "The rest of the states lies in shells that aren't named, such as most elements' outer s, or in no orbital, as between the atoms. Most metals' empty p shells aren't projected on, so their neighbours' counts and shares take in part of that weight.", "The empty d shells of Ba and Ca are projected on for the shares, and not for the counts.", "The d shells of Ba and Ca are wide enough to take in part of the neighbours' states, so their weight at the Fermi level can be too high.", "These states are calculated without spin–orbit coupling, which would split Ba 5p."], "caution": "The crystal's structure or ground state is in some doubt; see the notes after the results.", "values": {"filled_shells": {"Ba 5p": {"electrons_per_atom": 6.0, "centre_eV": -14.49, "lower_mark_eV": -14.5, "upper_mark_eV": -14.5}, "Rh 4d": {"electrons_per_atom": 9.2, "centre_eV": -2.06, "lower_mark_eV": -2.2, "upper_mark_eV": -1.8}}, "states_at_the_fermi_level_per_eV_per_atom": 1.05, "mean_states_per_eV_per_atom_in_ranges_from_the_fermi_level": {"−1.5 to 0 eV": 0.74, "−0.3 to 0 eV": 0.98, "0 to 0.3 eV": 0.97, "0 to 1.5 eV": 1.18}, "shares_at_the_fermi_level_percent": {"Ca 3d": 38, "Ba 5d": 35, "Rh 4d": 1, "the rest": 26}, "states_at_the_fermi_level_per_eV_per_atom_of_its_element": {"Ba 5d": 1.66, "Ca 3d": 0.6, "Rh 4d": 0.09}}, "structure": {"cell": {"a": 11.578}, "sites": [["Ba", "8c", 0.25, 0.25, 0.25], ["Ca", "24e", 0.2409, 0, 0], ["Rh", "4a", 0, 0, 0]], "relaxed_in": "r²SCAN", "starting_structure": "a calculated one from the Alexandria database"}, "ground_state": {"method": "r²SCAN", "program": "our DFT code", "energy_above_hull_meV_per_atom": 11, "magnetic_order": "none", "kind_of_order_is_decided_in_this_method": false}, "notes_on_the_results": {"notes": ["Within 1.5 eV of the Fermi level the density of states, per eV and atom and averaged over about 0.1 eV, is highest (1.47) at +1.10 eV. Within 1.5 eV of the Fermi level it is lowest (0.43) at the lower end of that range.", "The remaining notes are on the crystal's structure and ground state.", "The magnetic order is undecided, since the runs disagree on how the lowest states rank."]}, "run_times": {"this_property": ["Our DFT code, r²SCAN single point with density of states, 2 runs (9 atoms, 6×6×6 k-mesh, 10×10×10 k-mesh for the density of states): 11 to 17 s each on 16 vCPUs (AMD EPYC).", "Of these, the runs added for the analysis of the shells (methods run: r²SCAN) used 4.5 vCPU-minutes.", "Of these, the runs added for the analysis of the Fermi level (methods run: r²SCAN) used 2.9 vCPU-minutes.", "A calculation may also rest on runs that weren't added for it."]}}